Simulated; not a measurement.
{"formula": "C28H24CoN6O8", "space_group": "P-1", "property": "effective masses", "method": {"name": "r²SCAN+rVV10 without spin–orbit coupling or phonons, as the bare bands' conductivity masses, averaged over each edge's carriers at 300 K", "program": "The DFT code and BoltzTraP2 26.3.1"}, "notes": ["A carrier's mass is the harmonic mean over directions.", "The distance to the next band is the least at one k-point, among the states within 0.1 eV of the edge.", "A density-of-states mass is that of one band with both spins which would hold as many carriers.", "The moments are held in their order, which a real crystal may have lost at 300 K. Another order, even of nearly the same energy, can halve or double a heavy mass.", "Values are capped at 50 mₑ. A heavier mass is only rough, and the interpolation's noise can make it far too light.", "Coordinates of k are in the reciprocal axes of the conventional cell.", "The remaining notes are on the crystal's structure and ground state.", "Without a U, the gap in r²SCAN+rVV10 of a compound with moments on an open d shell can be several times too narrow.", "r²SCAN+rVV10 can choose the wrong magnetic order, or give one to a crystal that really has none."], "caution": "Some of these results are doubtful; see the notes after them.", "values": {"electron_mass_mₑ": 21, "electron_masses_by_direction_mₑ": {"at 3° from [101]": 8.7, "at 12° from [10−1]": 46, "at 6° from the normal to the ac plane": "over 50"}, "electron_density_of_states_mass_mₑ": 6.6, "effective_density_of_conduction_states_at_300_K_per_cm3": 4.2e+20, "conduction_bottom_at": "zone-boundary point k = (0, 0, 0.5)", "distance_to_the_next_conduction_band_of_its_spin_eV": 0.03, "distance_to_the_conduction_bottom_of_the_other_spin_eV": 0.09, "hole_mass_mₑ": "over 50", "hole_masses_by_direction_mₑ": {"at 12° from [111]": "over 50", "at 6° from [1−11]": "over 50", "at 15° from [10−1]": "over 50"}, "hole_density_of_states_mass_mₑ": 12, "effective_density_of_valence_states_at_300_K_per_cm3": 9.9e+20, "valence_top_at": "Γ", "distance_to_the_next_valence_band_of_its_spin_eV": 0.04, "distance_to_the_valence_top_of_the_other_spin_eV": 0.19}, "structure": {"cell": {"a": 7.674, "b": 9.751, "c": 9.748, "alpha": 76.75, "beta": 82.24, "gamma": 71.5}, "sites": [["N", "2i", 0.0036, 0.2155, 0.9138], ["N", "2i", 0.3518, 0.5596, 0.8558], ["N", "2i", 0.4337, 0.6892, 0.3699], ["H", "2i", 0.0311, 0.6088, 0.7531], ["H", "2i", 0.0651, 0.8025, 0.4935], ["H", "2i", 0.1279, 0.276, 0.6394], ["H", "2i", 0.2381, 0.4666, 0.2811], ["H", "2i", 0.2457, 0.722, 0.1769], ["H", "2i", 0.2562, 0.1721, 0.9928], ["H", "2i", 0.2396, 0.8893, 0.834], ["H", "2i", 0.2599, 0.6405, 0.7938], ["H", "2i", 0.3652, 0.8409, 0.9628], ["H", "2i", 0.4011, 0.0542, 0.2214], ["H", "2i", 0.4465, 0.5905, 0.8963], ["H", "2i", 0.4069, 0.8627, 0.6474], ["Co", "1a", 0, 0, 0], ["C", "2i", 0.025, 0.4981, 0.7987], ["C", "2i", 0.0346, 0.09, 0.2658], ["C", "2i", 0.0793, 0.1834, 0.4737], ["C", "2i", 0.126, 0.5429, 0.2205], ["C", "2i", 0.1321, 0.6851, 0.1613], ["C", "2i", 0.1491, 0.2551, 0.9321], ["C", "2i", 0.1559, 0.1228, 0.3545], ["C", "2i", 0.1662, 0.3952, 0.8768], ["C", "2i", 0.1861, 0.2284, 0.5476], ["C", "2i", 0.3301, 0.4278, 0.9122], ["C", "2i", 0.3416, 0.104, 0.312], ["C", "2i", 0.3705, 0.2148, 0.501], ["C", "2i", 0.4489, 0.1508, 0.3839], ["C", "2i", 0.4789, 0.2669, 0.5728], ["O", "2i", 0.1097, 0.0039, 0.1816], ["O", "2i", 0.1357, 0.844, 0.722], ["O", "2i", 0.2731, 0.9242, 0.9125], ["O", "2i", 0.438, 0.334, 0.9963]], "relaxed_in": "r²SCAN+rVV10", "starting_structure": "a measured one from the Crystallography Open Database"}, "ground_state": {"method": "r²SCAN+rVV10", "program": "dft", "energy_above_hull_meV_per_atom": 199, "magnetic_order": "ferromagnetic", "kind_of_order_is_decided_in_this_method": false}, "notes_on_the_results": {"notes": ["Electrons, whose edge lies at the zone-boundary point k = (0, 0, 0.5): 8.70 mₑ at 3° from [101], 46.5 at 12° from [10−1] and 120 at 6° from the normal to the ac plane, with a harmonic mean of 20.7. Their density-of-states mass, that of one band with both spins which would hold as many carriers as all their valleys do, is 6.58 mₑ. At the edge's own wavevector, the next band of its spin lies 0.13 eV higher. Among the states within 0.1 eV of the edge, that vertical distance falls to about 0.03 eV. The other spin's edge lies about 0.09 eV higher.", "Holes, whose edge lies at Γ: 55 mₑ at 12° from [111], 120 at 6° from [1−11] and 9000 at 15° from [10−1], with a harmonic mean of 110. Their density-of-states mass, that of one band with both spins which would hold as many carriers as all their valleys do, is 11.6 mₑ. At the edge's own wavevector, the next band of its spin lies 0.07 eV lower. Among the states within 0.1 eV of the edge, that vertical distance falls to about 0.04 eV. The other spin's edge lies about 0.19 eV lower.", "HSE06 puts the conduction bottom at Γ, so the electrons' masses may differ from these.", "HSE06 puts the valence top at zone-boundary point k = (0.5, 0.5, 0.5), so the holes' masses may differ from these.", "The gap of these bands, 1.71 eV, is well under HSE06's, 3.51, but HSE06 can overstate the gaps of such compounds, so either may be the nearer.", "The remaining notes are on the crystal's structure and ground state.", "Its volume ends 7% smaller than in the measured structure from which it began. The calculation leaves out thermal and zero-point expansion.", "The magnetic order is undecided, since the lowest states are too close to rank with confidence. The spins lie 7.7 Å or more apart and hardly couple, so they would be paramagnetic at all but the lowest temperatures.", "With one of its ions in another spin state, the crystal lies about as low, and the real one may be in that state."], "on_the_method": {"known_error": "We have no test on magnets or on crystals of molecules or on bands as narrow as its electrons' and holes', whose masses depend strongly on the functional, and whose real carriers often hop as small polarons."}}, "run_times": {"this_property": ["r²SCAN+rVV10 single point with band energies, 4 runs (67 atoms, 64 k-points, spin-polarised): from 3.5 min to 6.4 min (both of those: bands at 320 k-points) on 16 vCPUs (Intel Xeon), summing to 19 min.", "BoltzTraP2, band interpolation and Boltzmann transport (67 atoms, 10 bands, 168 irreducible k-points): 3 s on 4 vCPUs (AMD EPYC).", "Together these used 5.0 vCPU-hours."]}}